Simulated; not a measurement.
{"formula": "MgPd3Ag", "space_group": "C2/c", "property": "Bader charges", "method": {"name": "r²SCAN, with Bader's analysis of the density", "program": "our DFT code", "known_error": "In our tests on over 100 crystals, our DFT code's and VASP's mean charges of an element differed by 0.01 e in the median, and by about 0.3 e at most, in perchlorates, where our DFT code's match a calculation with all the electrons."}, "notes": ["Sites are numbered by element in the order of the structure's list, and are given only where an element's atoms differ by 0.05 e or more.", "A Bader charge is not an oxidation state: in a salt it's usually smaller, and in an alloy it also counts how the atoms share the space.", "Our own script averages the atoms' charges, and gives any maximum of the density on a bond between two like atoms of a non-metal or metalloid to those atoms.", "Electrons between the atoms, as in an electride, count as an atom's unless the density has a maximum there."], "structure": {"cell": {"a": 4.782, "b": 14.237, "c": 4.787, "beta": 106.34}, "sites": [["Mg", "4e", 0, 0.147, 0.25], ["Pd", "4e", 0, 0.55, 0.25], ["Pd", "4e", 0, 0.7489, 0.25], ["Pd", "4e", 0, 0.9482, 0.25], ["Ag", "4e", 0, 0.3509, 0.25]], "relaxed_in": "r²SCAN", "starting_structure": "a calculated one from the Alexandria database"}, "values": {"mean_charges_e": {"Mg": 1.6, "Pd": -0.49, "Ag": -0.13}, "charges_of_unlike_sites_e": {"Pd1": -0.37, "Pd2": -0.63, "Pd3": -0.47}, "mean_basin_volumes_Å3": {"Mg": 5.6, "Pd": 18.5, "Ag": 17.0}}, "ground_state": {"method": "r²SCAN", "program": "our DFT code", "energy_above_hull_meV_per_atom": 28, "magnetic_order": "none"}, "run_times": {"this_property": ["Our DFT code, r²SCAN single point with Bader charges (10 atoms, 675 k-points): 18 s on 16 vCPUs (AMD EPYC)."]}}